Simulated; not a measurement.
{"formula": "Fr4CoO3", "space_group": "P-1", "property": "relaxed structure and formation energy", "method": {"name": "r²SCAN+U+rVV10 (U = 2.3 eV on Co)", "program": "our DFT code", "known_error": "On oxides and halides with a U in our tests, it missed measured formation enthalpies by 0.03 eV per atom and volumes by 2% on average."}, "notes": ["DFT took every step of the relaxation. No distortion of lower symmetry was looked for, except any that an order of spins or orbitals brings, so the crystal may be unstable against one.", "The values with spin–orbit coupling rest on a further run, with no atom moved and the spins started along c. All the others leave it out. In our tests on six compounds, our DFT code and VASP differed by 0.01 eV per atom on average in the coupling's effect on the formation energy.", "The hull is built from a list of measured and predicted phases of these elements, in the same method. Most of those were relaxed by a learned potential and then loosely by DFT, which in a few left the potential's cell as it was.", "The energies of the metals with a U, and of O₂, F₂ and Cl₂, each have a shift that is fitted to measured formation enthalpies.", "A label such as Fr1 counts that element's sites, in the structure's order.", "The formation energy is relative to bcc Fr (a calculated form, as the solid has never been made), Co's fitted energy and O₂'s fitted energy.", "Nearly all the compounds of Fr from which the hull is built are copies of like elements' compounds, so a missing competing phase is likelier than usual.", "Francium has no stable isotope, so this crystal is radioactive.", "Its gap is called direct or indirect in the zone of the magnetic cell, which is twice as large as the crystal's primitive cell and folds its bands.", "In our tests on oxides, the gap in r²SCAN with a U missed measured ones by 0.5 eV on average, and was about as often too wide as too narrow.", "r²SCAN+U+rVV10 can choose the wrong magnetic order, or give one to a crystal that really has none."], "caution": "Some of these results are doubtful; see the notes after them.", "structure": {"cell": {"a": 7.138, "b": 7.124, "c": 9.855, "alpha": 81.1, "beta": 72.87, "gamma": 65.99}, "sites": [["Fr", "2i", 0.0227, 0.2483, 0.406], ["Fr", "2i", 0.2088, 0.1918, 0.006], ["Fr", "2i", 0.27, 0.6342, 0.1559], ["Fr", "2i", 0.4398, 0.2229, 0.6091], ["Co", "2i", 0.3085, 0.7972, 0.7706], ["O", "2i", 0.1396, 0.0231, 0.6732], ["O", "2i", 0.2611, 0.5637, 0.8405], ["O", "2i", 0.4485, 0.1604, 0.2206]], "relaxed_in": "r²SCAN+U+rVV10 (U = 2.3 eV on Co)", "before_relaxation": {"source": "a guess, made by putting other elements into another crystal's structure, with its cell estimated from like compounds, by learned potentials and a fit to DFT's volumes", "space_group": "P-1", "cell": {"a": 7.248, "b": 7.281, "c": 10.206, "alpha": 80.65, "beta": 71.46, "gamma": 63.91}, "sites": [["Fr", "2i", 0.0305, 0.2476, 0.4008], ["Fr", "2i", 0.2128, 0.2033, 0.006], ["Fr", "2i", 0.2671, 0.6506, 0.1481], ["Fr", "2i", 0.4369, 0.2174, 0.6153], ["Co", "2i", 0.31, 0.7958, 0.7654], ["O", "2i", 0.1433, 0.0153, 0.6613], ["O", "2i", 0.263, 0.5616, 0.8308], ["O", "2i", 0.463, 0.1675, 0.2004]]}}, "values": {"formation_energy_eV_per_atom": -1.239, "energy_above_hull_meV_per_atom": 0, "band_gap_eV": 1.21, "gap_is_direct": false, "least_direct_gap_eV": 1.23, "density_g_per_cm3": 7.59, "volume_Å3_per_atom": 27.32, "magnetic_order": "antiferromagnetic", "kind_of_order_is_decided_in_this_method": true, "net_moment_μB_per_formula_unit": 0.0, "formation_energy_with_spin_orbit_eV_per_atom": -1.25, "band_gap_with_spin_orbit_eV": 1.23, "dimensions_of_bonding": 3, "is_polar": false, "nearest_neighbours_Å": {"Co–O": 1.82, "Fr–O": 2.9}, "neighbours": {"Fr1": "4 O (2 at 2.92, 1 at 3.02 and 1 at 3.39 Å) [FrO₄, all to one side, with angles of 63 to 158°]", "Fr2 and Fr4": "4 O at 2.90 to 3.48 Å [FrO₄, with angles of 65 to 148°; more O from 3.89 Å]", "Fr3": "4 O at 3.07 to 3.25 Å [FrO₄, with angles of 64 to 136°; 1 more O at 4.03 Å]", "Co": "3 O (1 at 1.82, 1 at 1.89 and 1 at 1.91 Å) [CoO₃ trigonal plane]", "O1 and O3": "1 Co at 1.89 to 1.91 Å and 5 Fr at 2.90 to 3.48 Å", "O2": "1 Co at 1.82 Å and 6 Fr at 2.99 to 3.39 Å"}, "shortest_distances_of_other_pairs_Å": {"Fr–Co": 3.46, "Fr–Fr": 3.78}, "lowest_mixture_of_other_formulas": [{"formula": "Fr2CoO2", "space_group": "P2_1/c", "share_of_atoms": 0.625, "formation_energy_eV_per_atom": -1.269, "structure_is_by_analogy": true}, {"formula": "Fr2O", "space_group": "R-3m", "share_of_atoms": 0.375, "formation_energy_eV_per_atom": -1.164, "structure_is_by_analogy": true}], "energy_above_that_mixture_meV_per_atom": -10}, "notes_on_the_results": {"notes": ["Another structure of this formula, one built by analogy in space group Cc, lies 10 meV per atom above the crystal.", "The relaxed crystal is itself among the listed phases, one built by analogy with a form of Cs₄FeO₃.", "Occupations of the d shells' natural orbitals, out of 1 for each spin, with U = 2.3 eV on Co: Co, majority 1.00 × 2, 0.99 × 2, 0.95 and minority 0.99, 0.88, 0.25, 0.17, 0.09.", "The electrons with a U may settle in several states, and this is the lowest that a search found in this cell."]}, "run_times": {"relaxation_and_ground_state": ["Our DFT code, r²SCAN+U+rVV10 single point, 29 runs (spin-polarised): from 19 s (16 atoms, 24 k-points, light settings) to 3.9 min (16 atoms, 112 k-points) on 16 vCPUs, summing to 36 min.", "Our DFT code, r²SCAN+U+rVV10 single point (16 atoms, 24 k-points, light settings): 82 s on 4 vCPUs (Intel Xeon).", "Our DFT code, r²SCAN+U+rVV10 search for the lowest filling of the orbitals (16 atoms, 8 k-points, spin-polarised, light settings): 5.5 min on 4 vCPUs (Intel Xeon).", "Our DFT code, r²SCAN+U+rVV10 search for the lowest filling of the orbitals (32 atoms, 4 k-points, spin-polarised, light settings): 29 s on 16 vCPUs (AMD EPYC).", "Our DFT code, r²SCAN+U+rVV10 relaxation (16 atoms, 48 k-points, spin-polarised, 10 steps): 19 min on 16 vCPUs (Intel Xeon).", "Our DFT code, r²SCAN+U+rVV10 single point with band energies, 3 runs (32 atoms, spin-polarised): from 64 s (8 k-points, bands at 12 k-points) to 8.0 min (48 k-points, bands at 82 k-points) on 16 vCPUs, summing to 16 min.", "Our DFT code, r²SCAN+U+rVV10+SOC single point with band energies (32 atoms, 8 k-points, bands at 12 k-points): 12 min on 32 vCPUs (Intel Xeon).", "Together these used 26 vCPU-hours."]}}